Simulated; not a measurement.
{"film": "amorphous In–Ga–Zn oxide (In:Ga:Zn = 4:2:3)", "defect": "an oxygen vacancy", "series": "Oxygen vacancies in amorphous In–Ga–Zn oxide (In:Ga:Zn = 4:2:3), from site to site", "method": "Plane-wave PAW DFT in our DFT code, at the one k-point (¼, ¼, ¼) and at the film's own fixed lattice. r²SCAN found the structures, with the middle of a smooth cutoff at 330 eV in the searches and then at 540 eV. HSE06, DD-PBE0 and HISS are single points at those structures, at 510 eV. DD-PBE0 has 1/ε∞ = 0.267 of exact exchange, by the film's calculated ε∞, and HISS is a double range-separated hybrid. An even number of electrons was relaxed without spin, and then tested for a lower magnetic state in r²SCAN, but in the hybrids only at saddles with a narrow gap. \"HSE06, relaxed\" is no single point, but has each structure converged again in HSE06. At each charge DFT relaxed starting structures about the site, and for a full shell that stayed there a learned potential proposed more. The lowest form at the site was taken, which needn't be the lowest in the cell. Where hops were searched, it then settled, step by step, into any lower minimum that it reaches with its electrons kept, either over less than 0.2 eV or, if that minimum is no hop away, by a way no higher than its lowest hop. Values are for the settled form unless they say otherwise. A vacancy lies at that O site of the perfect film which is left over when all O are matched to those by the least movement, so it can move while trapped electrons stay on some of the same metals. An ionised one often settles at another site, and its main level then includes that move. Annealing, which wasn't done, would let an ionised one find lower sites and the glass close up further about it, and so raise its levels. A formation energy has the Fermi level at the conduction edge, counts O from ½O₂ and H from ½H₂ at rest, and has Kumagai and Oba's correction for a charge's images. A level (q/q′) is the Fermi level at which those charges tie. Levels are counted from the same method's conduction edge in the perfect cell, with its atoms at rest, so a negative one is in the gap and a positive one in the band. That edge is at Γ, from a 2×2×2 mesh. Electrons that spread over more than a quarter of the atoms are the band's, and give no value. Atoms' shares and charges, lengths and harmonic wavenumbers are r²SCAN's. A free energy adds the ideal gas and three modes for each atom that comes or goes, and no other change in the film's vibrations or edges. To see whether the glass itself had relaxed, each full shell's form was undone, with any missing O put back in the best of up to 25 holes. A form one hop away wasn't, and may include such a gain. It's the end of one of the lowest few hops, and others may end lower. In, Ga and Zn count as bonded to O within 2.65, 2.35 and 2.5 Å, and to H within 2.45, 2.2 and 2.25. A bond to O is broken or made if it passes that by 0.15 Å on both sides. Coordinates are in Å from the O, the vacant site, the H or the middle of two H.", "film's_making": "The film is modelled by 6 cubic, periodic and stoichiometric cells of 168 atoms, with no surface and no hydrogen of their own. A learned potential cooled each from a melt, at 10 K/ps from 1,900 to 700 K, at no pressure. 2 more of this film's cells were dropped for beginning to crystallise. r²SCAN relaxed the cells to zero pressure, though a cube keeps a shear stress of about 1 GPa, and aged them: it put a vacancy (neutral, and +2) or a proton at each O, or a hydride beside each metal atom, relaxed, undid that and relaxed again, and kept any form that was over 0.04 eV lower with no O–O or metal–metal bond. A wider search can still find lower ones. A sputtered or ALD film isn't made so, and its structure may differ.", "known_errors": "At 34 sites r²SCAN's search was repeated with twice the effort and another seed. Of their 60 forms, 49 kept their energy within 0.05 eV. Seven came out lower, by up to 0.4 eV (about 30% of r²SCAN's gap), and four higher, by up to 0.75. Forms in five compositions were relaxed again in cells eight times as large, in r²SCAN at the lower cutoff and with no new search. Some bare vacancies then gave their electrons to the band, and fell by 0.4 to 1.5 eV (30% of r²SCAN's gap or more), so the small cell can hold forms that a film wouldn't. They were all three neutral ones whose filled level lay within 0.3 eV of the conduction edge, three of 13 from there to 0.7, and seven of nine at +1 within 0.6, but none of 13 deeper forms. With electrons kept at the defect, 39 levels moved by 0.05 eV (root mean square; 4% of that gap), and 81 formation energies by 0.06, but 20 others, in which more than five atoms move over 0.5 Å, by 0.18 (15%). At the same structures, 16 r²SCAN levels differed in VASP by 0.04 eV, and 40 formation energies by 0.07 (root mean squares; 3 and 5% of the gap). From each method's conduction edge, 29 levels lay on average 0.57 eV higher in r²SCAN than in the RPA with G₀W₀'s edge, and 0.40 higher in HSE06 (19 and 14% of G₀W₀'s gap). DD-PBE0's and HISS's differed from the RPA's by 2 and 5% of it (root mean squares), though their gaps are 17% wider. Where the ionised vacancy barely stays at its site, how far it settles depends on the search. ", "lab_check": "We found no measured thermodynamic level or formation energy of this defect in an amorphous film, so those and their trends with composition are unchecked. In crystalline ZnO, each method makes the vacancy deep, with no stable +1 charge, as is observed. Its filled level's depth there was 32% (1.0 eV) less than its absorption peak's energy in HSE06, which misses our bar of 0.8 eV, and 9 to 11% less in DD-PBE0 and HISS. With no bar set, 53 neutral vacancies' filled levels in amorphous InGaZnO₄ were compared with the mean optical depths of states in two sorts of transistor, which were put down to vacancies only by comparison with DFT. On average HSE06's were 17 and 31% too shallow, DD-PBE0's 36 and 13% too deep, and HISS's within 15%. HSE06's gap of amorphous InGaZnO₄ is 21% under measured ones, and DD-PBE0's and HISS's are 8 to 9% over.", "cell": {"atoms": "In32 Ga16 Zn24 O96", "side_Å": 13.0, "film's_density_g/cm³": 6.04}, "site": "cell 3, site 123 (In2Zn2), an O that was chosen at random, apart from its cell's others", "that_O_in_the_perfect_film": {"its_metals_(and_how_many_O_each_has)": "Zn at 1.94 Å (4 O), Zn at 1.95 Å (4 O), In at 2.09 Å (5 O), In at 2.22 Å (6 O)", "Bader_charge_e": -1.28, "electron's_potential_energy_over_the_mean_at_O_eV": 0.11, "atoms_within_3.5_Å_xyz": "O 0.00 0.00 0.00; Zn -1.13 0.44 1.52; Zn 1.58 -1.05 0.46; In -0.95 0.19 -1.86; In 0.98 2.00 0.02; O -1.34 2.24 0.42; O 2.36 0.69 1.24; O 0.45 1.86 -2.18; O 2.40 -1.23 -1.34; O -2.33 -1.27 -1.56; O 0.16 0.49 3.09; O 0.18 -3.10 -1.04; O 0.51 -0.62 -3.27; O 1.53 -2.69 1.44"}, "cell's_gap_eV": {"r²SCAN": 1.14, "HSE06": 2.24, "DD-PBE0": 3.1, "HISS": 3.12, "HSE06, relaxed": 2.34}, "calculated_static_permittivity_in_the_correction": 13.1, "charges": [{"charge": "+2", "starting_structures": "28, of which 9 went to another place or bonding", "has_settled_at_another_O_site": {"its_metals_(and_how_many_O_each_has)": "Ga at 1.90 Å (5 O), Zn at 2.12 Å (4 O), In at 2.12 Å (5 O), In at 2.37 Å (6 O)", "Bader_charge_e": -1.31, "electron's_potential_energy_over_the_mean_at_O_eV": 0.19}, "from_the_chosen_site_Å": 2.64, "film's_change": {"furthest_move": "O by 2.40 Å", "move_over_0.5_Å": "1 O and 2 Zn", "bonds_broken": "3 In–O and 1 Ga–O", "bonds_made": "1 In–O and 2 Zn–O"}, "atoms_within_3.5_Å_xyz": "Ga 0.19 1.50 1.48; O 1.84 1.01 0.99; O -1.24 1.95 0.35; O 1.20 -2.05 -0.29; In -1.41 1.24 -1.55; In 2.46 -0.27 -0.50; Zn 0.31 -2.29 1.38; O -1.35 -0.64 -2.37; O -0.42 0.44 2.83; O 1.61 -0.31 -2.50; In 0.33 -2.01 -2.24; O -0.01 2.24 -2.67", "formation_energy_eV": {"r²SCAN": 2.45, "HSE06": 2.49, "DD-PBE0": 3.24, "HISS": 3.37, "HSE06, relaxed": 2.51}, "of_which_the_images'_correction_in_r²SCAN_eV": 0.41, "a_lower_form_one_hop_away": {"hop": "the vacancy moves", "barrier_in_r²SCAN_eV": 1.06, "formation_energy_eV": {"r²SCAN": 1.28, "HSE06": 1.45, "DD-PBE0": 2.21, "HISS": 2.48, "HSE06, relaxed": 1.51}}, "formation_energy_at_the_chosen_site,_before_it_settles_eV": {"r²SCAN": 3.31, "HSE06": 3.52, "DD-PBE0": 4.3, "HISS": 4.65, "HSE06, relaxed": 3.57}}, {"charge": "+1", "starting_structures": "3, of which 2 gave electrons to the conduction band", "trapped_electrons": {"of_the_highest_filled_level": "In with 4 O has 20% (and gains 0.40 e), In with 5 O has 5% (and gains 0.11 e)", "closest_of_those_metals": "In–In at 3.46 Å, against 3.90 in the perfect film"}, "film's_change": {"furthest_move": "Zn by 1.92 Å", "move_over_0.5_Å": "3 Zn, 7 O and 2 In", "bonds_broken": "3 In–O and 3 Zn–O", "bonds_made": "3 In–O and 6 Zn–O"}, "trapped_electrons'_Kohn–Sham_level_eV": {"r²SCAN": -0.22, "HSE06": -0.62, "DD-PBE0": -1.35, "HISS": -0.99, "HSE06, relaxed": -0.76}, "formation_energy_eV": {"r²SCAN": 3.67, "HSE06": 3.84, "DD-PBE0": 4.3, "HISS": 4.94, "HSE06, relaxed": 3.86}, "of_which_the_images'_correction_in_r²SCAN_eV": 0.12}, {"charge": "0", "starting_structures": "30, of which 5 gave electrons to the conduction band", "trapped_electrons": {"of_the_highest_filled_level": "In with 4 O has 23% (and gains 0.78 e), In with 5 O has 7% (and gains 0.22 e)", "closest_of_those_metals": "In–In at 3.10 Å, against 3.90 in the perfect film"}, "film's_change": {"furthest_move": "O by 1.93 Å", "move_over_0.5_Å": "6 O, 2 Zn and 2 In", "bonds_broken": "3 In–O and 3 Zn–O", "bonds_made": "2 In–O and 5 Zn–O"}, "atoms_within_3.5_Å_xyz": "In 0.73 1.92 -0.11; Zn 1.71 -1.13 0.63; O 2.06 0.67 0.91; O -1.43 1.99 0.26; O 0.21 1.49 -2.11; Zn -2.56 0.36 0.27; O -2.34 -1.00 -1.22; O 2.34 -1.27 -1.27; O 0.15 -2.90 -0.94; In -1.33 0.07 -2.96; O 0.20 0.12 3.37; In 2.23 0.53 -2.58; O 1.50 -2.71 1.56", "trapped_electrons'_Kohn–Sham_level_eV": {"r²SCAN": -0.26, "HSE06": -0.72, "DD-PBE0": -1.45, "HISS": -1.09, "HSE06, relaxed": -1.03}, "formation_energy_eV": {"r²SCAN": 3.67, "HSE06": 3.55, "DD-PBE0": 3.64, "HISS": 4.28, "HSE06, relaxed": 3.52}}], "level_(+2/0)_from_the_conduction_edge_eV": {"r²SCAN": 0.61, "HSE06": 0.53, "DD-PBE0": 0.2, "HISS": 0.45, "HSE06, relaxed": 0.5}, "that_level_with_the_lower_forms_one_hop_away_eV": {"r²SCAN": 1.2, "HSE06": 1.05, "DD-PBE0": 0.71, "HISS": 0.9, "HSE06, relaxed": 1.01}, "stable_charge_at_the_conduction_edge,_before_any_hop": {"r²SCAN": "+2", "HSE06": "+2", "DD-PBE0": "+2", "HISS": "+2", "HSE06, relaxed": "+2"}, "those_methods_agree_on_it": true, "levels_with_every_charge_at_the_chosen_site_eV": {"(+2/0)": {"r²SCAN": 0.18, "HSE06": 0.02, "DD-PBE0": -0.33, "HISS": -0.19, "HSE06, relaxed": -0.03}, "(+2/+1)": {"r²SCAN": 0.36, "HSE06": 0.32, "DD-PBE0": 0.0, "HISS": 0.29, "HSE06, relaxed": 0.29}, "(+1/0)": {"r²SCAN": 0.0, "HSE06": -0.29, "DD-PBE0": -0.66, "HISS": -0.67, "HSE06, relaxed": -0.34}}, "correlation_energy_U_there,_the_second_electron's_level_less_the_first's_eV": {"r²SCAN": -0.37, "HSE06": -0.61, "DD-PBE0": -0.67, "HISS": -0.96, "HSE06, relaxed": -0.63}, "notes": ["At charge +1, in r²SCAN, the highest filled level lies over the conduction edge or within 0.6 eV of it, so in a larger cell the band may take its electrons.", "At charge 0, in r²SCAN, the highest filled level lies over the conduction edge or within 0.3 eV of it, so in a larger cell the band may take its electrons.", "At charge 0, the film doesn't go back once the defect is undone, but in r²SCAN stays 0.51 eV over where it began."], "note_on_the_runs": "A run of rough relaxations has up to four, with the time of all and the steps of the longest.", "run_times": ["rough r²SCAN relaxations of a search, in our DFT code, 28 runs (167 to 168 atoms): 62 to 833 s each on 8 vCPUs (AMD EPYC).", "relaxations with a learned potential, and not DFT, 2 runs (167 atoms): 4 to 6 s each on one shared H100.", "r²SCAN relaxation and single point, in our DFT code, 7 runs (167 to 168 atoms): 202 to 455 s each on 8 vCPUs (AMD EPYC).", "single points in HSE06, DD-PBE0, HISS, with the search for lower states, in our DFT code, 5 runs (167 to 168 atoms): 39 to 150 s each on one H200.", "HSE06 relaxation and single point, in our DFT code, 5 runs (167 to 168 atoms): 21 to 54 s each on one H200.", "rough r²SCAN relaxations of a search, in our DFT code (167 atoms): 300 s on 4 vCPUs (AMD EPYC).", "the molecule O₂ in each method, in our DFT code (2 atoms): 291 s on 8 vCPUs (AMD EPYC).", "r²SCAN force constants by finite differences, in our DFT code (168 atoms): 251 s on 8 vCPUs (AMD EPYC).", "single points in r²SCAN, HSE06, DD-PBE0, HISS, with the search for lower states, in our DFT code (168 atoms): 120 s on one H200.", "single points in HSE06, with the search for lower states, in our DFT code (168 atoms): 36 s on one H200."]}